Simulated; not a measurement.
{"material": "amorphous Ge₄₇Sb₉Se₂₉Te₁₅", "nominal_atomic_percent": {"Ge": 47.0, "Sb": 9.0, "Se": 29.0, "Te": 15.0}, "how_its_cells_were_made": "A learned potential (a NEP) cooled 6 melts of about 100 atoms (starting temperature 1200 K) at 0.7 K/ps, under 0.3 GPa, and another, PET-MAD, annealed them. VASP, in r²SCAN+rVV10 without spin, then relaxed each glass's atoms and volume at 0 K. The melts were cooled under a load, which was chosen to bring six trial glasses near their measured densities. So fast a quench leaves more disorder than a real glass has, and the composition may really crystallise or unmix.", "cell": "Number 4 of 6. One cell's values scatter about the glass's.", "atoms_in_the_cell": {"Ge": 47, "Sb": 10, "Se": 29, "Te": 15}, "structure": {"method": "A learned potential's quench, last relaxed in r²SCAN+rVV10 by our DFT code.", "cubic_cell_side_angstrom": 14.093, "positions_angstrom": {"Ge": [[8.31, 0.09, 1.14], [1.51, 2.8, 10.61], [11.01, 6.01, 3.56], [3.7, 5.46, 5.77], [4.39, 8.59, 6.68], [13.05, 2.97, 10.25], [1.21, 12.02, 13.19], [3.32, 12.83, 4.33], [12.2, 12.02, 1.61], [10.97, 1.56, 10.45], [7.64, 4.7, 4.84], [9.31, 12.85, 9.07], [8.79, 13.86, 3.61], [11.32, 11.18, 13.49], [3.82, 11.43, 10.52], [12.32, 8.77, 12.73], [5.12, 3.87, 0.22], [7.53, 10.05, 14.06], [2.17, 10.67, 4.79], [1.79, 2.38, 4.73], [3.64, 12.37, 12.82], [0.82, 5.88, 2.3], [14.01, 4.83, 0.05], [10.61, 4.8, 8.02], [12.88, 9.74, 8.46], [11.0, 10.37, 3.04], [6.92, 11.72, 8.23], [0.64, 9.96, 11.83], [3.3, 4.83, 12.9], [13.75, 0.26, 4.72], [12.53, 6.28, 7.27], [10.57, 1.21, 4.27], [1.87, 8.92, 6.73], [4.23, 8.5, 13.09], [5.77, 12.78, 3.86], [12.18, 4.74, 11.66], [8.13, 8.66, 12.11], [2.55, 11.26, 8.32], [6.89, 3.83, 2.69], [7.67, 7.23, 5.33], [9.23, 9.14, 1.61], [0.62, 11.87, 1.46], [0.2, 5.19, 5.92], [11.95, 13.19, 12.16], [9.42, 11.66, 4.46], [9.36, 10.27, 10.47], [12.96, 9.0, 4.02]], "Sb": [[3.1, 5.02, 10.21], [6.15, 1.22, 9.43], [7.4, 3.26, 13.04], [10.45, 11.57, 6.93], [1.5, 13.78, 7.79], [4.97, 10.74, 0.53], [5.81, 3.94, 10.39], [4.71, 2.31, 2.44], [6.99, 5.65, 8.31], [6.82, 0.49, 12.2]], "Se": [[6.19, 11.34, 10.56], [6.05, 5.7, 1.46], [0.0, 14.09, 12.71], [11.41, 8.83, 10.33], [2.74, 6.87, 0.02], [10.32, 0.83, 12.63], [0.19, 11.29, 9.84], [12.41, 3.1, 7.98], [8.62, 2.77, 1.42], [4.3, 0.58, 12.88], [1.75, 3.64, 6.95], [5.19, 7.5, 8.67], [11.86, 13.5, 9.71], [8.69, 7.17, 2.99], [13.9, 6.31, 12.17], [5.93, 13.53, 1.57], [11.89, 3.79, 13.83], [2.63, 0.76, 9.93], [6.97, 0.33, 5.08], [3.42, 0.43, 6.09], [2.95, 9.14, 11.04], [8.95, 11.93, 13.59], [5.24, 7.53, 4.67], [11.65, 0.17, 6.14], [1.45, 7.0, 4.93], [1.55, 3.08, 13.17], [11.36, 7.64, 5.57], [3.3, 4.29, 3.55], [4.9, 11.03, 6.96]], "Te": [[13.46, 3.96, 3.73], [9.92, 7.44, 13.67], [2.07, 13.95, 2.28], [7.11, 10.51, 4.02], [9.97, 3.59, 5.38], [13.91, 11.73, 5.38], [8.89, 1.56, 8.62], [12.27, 0.55, 2.26], [0.27, 7.42, 8.77], [9.89, 5.2, 10.59], [5.9, 3.69, 6.56], [12.71, 7.43, 1.75], [8.52, 9.53, 7.96], [6.1, 6.97, 12.07], [1.75, 9.71, 2.37]]}}, "density": {"method": "The volume that VASP's r²SCAN+rVV10 gave after the learned potential's quench.", "known_error": "It was about 4% under the measured density in 32 chalcogenide glasses and films.", "g_per_cm3": 5.24}, "thermal_conductivity": {"method": "Calculated by the harmonic theory of Allen and Feldman, in r²SCAN+rVV10 without spin, by our plane-wave PAW DFT code. That relaxed the cell's atoms again at its volume, to 0.003 eV/Å, and found its force constants by perturbation theory, at 300 eV and Γ. They were interpolated to 4×4×4 wavevectors. The long-ranged forces of the Born charges are left out in this cell, where the filled and empty levels at that k-point, which may be a defect's, lie within 0.5 eV, and the levels there are smeared by 0.05 eV. A mode's diffusivity sums its couplings to the others by the heat flux, and we gave that sum's delta function a Gaussian's standard deviation of 0.38 meV, which is four spacings of the lower half of the modes. The modes have Bose–Einstein statistics, and the structure is frozen at every temperature. Anharmonicity, the long free paths of sound waves, any electrons' heat and a film's interfaces are left out.", "known_error": "It usually reads low, and it failed its check on changes. For about 35 chalcogenide glasses and films at room temperature, it gave a median of about 0.75 of the measured value, and 0.6 to 1.15 for eight in ten. Most bulk selenides read about 0.7, as did Ge₂Sb₂Te₅, the best-measured film, while one laboratory's films and two Te-rich glasses mostly read high. It followed the changes among bulk Ge–Ga–Se glasses, but among like tellurides it did worse than assuming none. Other temperatures are unchecked, and many such glasses soften or crystallise below 600 K.", "at_300_k_w_per_m_k": 0.192, "along_x_y_and_z_at_300_k_w_per_m_k": [0.213, 0.175, 0.188], "by_temperature_w_per_m_k": {"100 K": 0.175, "150 K": 0.185, "200 K": 0.189, "250 K": 0.191, "300 K": 0.192, "400 K": 0.193, "500 K": 0.194, "600 K": 0.194}}, "run_times": ["r²SCAN+rVV10 relaxation, perturbation theory and Allen–Feldman sums in our DFT code (101 atoms): 917 s on 16 vCPUs (AMD EPYC)."]}